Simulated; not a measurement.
{"material": "amorphous SiO₂/largely crystalline HfO₂ with an oxide layer of 50% Al and 50% Bi", "family": "dipole layers between amorphous silica and largely crystalline hafnia", "design": {"dopant": "Bi", "codopant": "Al", "share": 50}, "added_cations_1e14_per_cm2": {"Al": 3.63, "Bi": 3.63}, "method": "Learned potentials made this structure. NEP89 quenched the two films, and PET-MAD relaxed them, and then, with every mass set to 25 u, melted the middle of the stack at 5000 K, held it at 3200 K for 4.5 ps, cooled it to 1400 K in 9 ps and then to 100 K, and relaxed it. r²SCAN at 500 eV (PAW, Γ point, dipole correction) then relaxed it for up to 12 steps, towards 0.12 eV/Å. Atoms tagged 0 stayed where the potentials put them, and those tagged 2 moved as one body. The undoped stacks' and crystalline oxides' values were calculated beforehand in the DFT code, with the same PAW files. A threshold shift is the vacuum step of a blank, which is the same stack with a layer of HfO₂, less this stack's.", "check_against_measurements": "This method missed its check: for six elements, differences between mean shifts were 0.32 V off, where 0.25 was allowed and predicting no change gives 0.44. That supports a large change's direction, and not its size. The other quantities are unchecked. Measured with Al alone, in other stacks: +40 mV for each 10¹⁴/cm² (Suarez-Segovia et al., IEEE Electron Device Letters), and +0.12 V for 0.56 nm of its oxide (Zheng et al., IEEE Transactions on Electron Devices, 2022). No measured shift was compared for Bi.", "limits": "There is no silicon channel, gate metal or fixed charge, and the layer was put at the interface by hand. The potentials have no explicit long-range electrostatics. PET-MAD's energies favour large dipoles more than r²SCAN's do, so it probably exaggerates differences between layers. The slab's free faces can set its gap. The melt's height is fixed by an assumed volume for each oxide, which the added thickness mostly repeats.", "note": "This is one small glass. Its step scatters from glass to glass by 0.6 to 1.2 V, depending on the layer, so only the mean of many is a prediction. A state's shares are as the DFT code divides it among the atoms, and another division would give other shares.", "zero_of_the_shifts": "The blank only adds HfO₂ to HfO₂, which should shift nothing, yet its vacuum step lies 0.26 ± 0.05 V from that of the stack with no layer, for an unknown cause. So the zero of these shifts is unsure by about that much, and those from the blank were mostly more negative than the measured ones.", "threshold_shift_of_all_cells_V": {"mean": -0.333, "standard_error": 0.073, "cells": 126, "mean_from_the_stack_with_no_layer": -0.07}, "r2SCAN": {"vacuum_step_hafnia_less_silica_eV": -1.958, "slab_gap_eV": 3.815, "highest_filled_state_shares": {"Si": 0.0, "O": 0.82, "Hf": 0.04, "Bi": 0.13, "Al": 0.01}, "lowest_empty_state_shares": {"Si": 0.0, "O": 0.38, "Hf": 0.61, "Bi": 0.0, "Al": 0.0}, "threshold_shift_V": -0.064, "largest_force_left_eV_per_angstrom": 0.093, "dopants": {"Al": {"effective_coordination_number": 4.34, "oxygen_bond_angstrom": 1.805, "share_of_its_oxygens_on_Si": 0.41, "share_of_its_oxygens_on_Hf": 0.71}, "Bi": {"effective_coordination_number": 4.3, "oxygen_bond_angstrom": 2.237, "share_of_its_oxygens_on_Si": 0.11, "share_of_its_oxygens_on_Hf": 0.89}}, "Si_O_Si_bridges": 42, "oxygens_on_one_Si": 12, "O_O_bonds": 0}, "structure_from_the_learned_potentials": {"cell_angstrom": [10.5, 10.5, 29.0], "elements": "Si O Si O Si O Si Si O O O Si O Si O O O Si O O O O Si O Si O O O O Si O O O O O O Si Si Si Si Si O O O O O Si O O O O O O O O O Si O O O Si Si O O O Si O Si O O Si Si O O Hf Hf O O Hf O Hf O O O O Hf Hf O Hf O Hf O O Hf O O O O O Hf O Hf O O O O Hf O O O O Hf O O Hf O O Hf Hf O O Hf O Hf Hf O Hf O O O Hf O O O Hf O O O O O O Hf Hf O Bi Bi O Bi O Al O O O Al O O Al Al O Bi O O O O", "tags": "01010000111111011111110110011001001011101000011110000010000101001101001012122112212112211222111221112121111122121111221112221212122122122212122211111111111111111111", "positions_angstrom": [[3.743, 9.258, 7.301], [4.374, 2.792, 11.284], [0.996, 9.025, 6.459], [2.987, 2.418, 13.566], [5.669, 6.847, 7.467], [3.729, 0.395, 7.514], [1.188, 6.043, 6.14], [9.689, 3.949, 5.909], [7.487, 10.494, 11.814], [1.51, 9.862, 10.394], [7.014, 2.947, 12.024], [8.738, 0.91, 9.314], [1.671, 7.139, 10.041], [1.876, 5.499, 10.415], [6.398, 7.084, 8.892], [8.816, 4.759, 12.87], [1.542, 0.747, 17.204], [7.363, 4.56, 12.232], [0.433, 4.818, 9.968], [8.993, 9.889, 9.864], [0.892, 3.911, 13.707], [8.594, 1.58, 13.472], [3.985, 4.706, 6.261], [5.212, 1.09, 13.45], [1.338, 2.356, 13.478], [5.349, 4.508, 5.336], [6.988, 3.467, 7.169], [8.864, 1.834, 10.652], [1.017, 1.629, 12.01], [10.188, 5.199, 8.574], [9.614, 4.097, 7.536], [1.395, 7.628, 16.783], [8.946, 6.193, 8.859], [3.477, 3.138, 6.5], [2.278, 5.458, 11.946], [4.702, 2.614, 8.582], [4.086, 1.776, 12.532], [8.453, 9.242, 11.277], [3.649, 3.008, 9.82], [4.295, 1.884, 7.197], [7.931, 1.599, 11.984], [2.595, 9.152, 6.152], [4.532, 5.652, 7.512], [8.241, 4.316, 5.203], [0.747, 9.041, 8.07], [3.018, 4.511, 9.683], [9.885, 7.918, 13.791], [7.79, 7.836, 10.834], [9.536, 8.78, 12.415], [8.18, 1.117, 6.165], [0.695, 7.567, 5.793], [9.844, 1.242, 8.174], [0.072, 10.287, 5.971], [0.232, 5.026, 5.322], [2.423, 1.89, 9.779], [2.716, 5.594, 5.736], [6.854, 4.629, 6.018], [5.634, 1.477, 6.385], [7.288, 1.22, 8.576], [3.322, 0.502, 11.805], [9.772, 1.103, 6.523], [8.247, 2.078, 14.962], [5.046, 8.304, 6.964], [3.22, 8.6, 8.694], [7.271, 5.281, 10.748], [7.641, 6.566, 9.825], [6.85, 6.189, 6.528], [1.723, 8.611, 9.33], [0.929, 5.877, 7.751], [10.278, 2.436, 5.725], [1.966, 0.829, 10.935], [7.044, 1.832, 7.08], [6.121, 6.42, 18.664], [3.034, 3.056, 21.784], [7.607, 2.736, 19.649], [1.785, 6.548, 23.37], [5.888, 4.802, 23.794], [1.177, 5.932, 18.909], [0.213, 7.799, 18.373], [0.639, 4.798, 23.797], [1.786, 3.05, 23.37], [4.471, 1.243, 20.205], [8.283, 3.049, 21.785], [3.73, 9.097, 17.404], [9.276, 1.381, 20.183], [9.697, 8.298, 22.266], [7.035, 3.05, 23.371], [2.999, 7.326, 13.818], [3.667, 2.983, 19.677], [0.641, 8.298, 23.791], [4.448, 8.302, 22.266], [5.562, 10.052, 21.981], [3.944, 4.926, 20.19], [1.625, 5.122, 17.058], [7.202, 0.789, 18.853], [0.641, 1.3, 23.793], [8.282, 6.553, 21.784], [8.82, 0.883, 16.02], [0.116, 8.987, 14.768], [3.218, 7.646, 15.887], [3.082, 4.804, 23.742], [7.888, 6.707, 19.627], [0.311, 6.546, 21.981], [2.859, 3.472, 17.764], [4.343, 8.251, 19.92], [1.651, 8.322, 19.696], [5.52, 8.399, 17.944], [7.133, 8.646, 19.195], [0.313, 3.05, 21.98], [3.032, 10.049, 21.783], [5.969, 8.12, 13.578], [9.698, 4.798, 22.267], [5.713, 3.302, 19.012], [8.346, 4.657, 19.532], [8.62, 10.056, 19.583], [6.172, 10.139, 16.778], [8.332, 1.304, 23.742], [1.784, 10.048, 23.368], [0.165, 0.042, 15.963], [1.942, 1.882, 19.6], [0.285, 3.55, 17.641], [9.698, 1.301, 22.267], [5.89, 1.3, 23.796], [7.034, 6.551, 23.369], [8.958, 4.551, 17.183], [3.083, 8.3, 23.741], [2.96, 6.686, 19.657], [3.082, 1.302, 23.736], [9.446, 8.162, 20.159], [8.329, 4.801, 23.739], [4.448, 4.802, 22.267], [8.066, 2.773, 17.704], [8.333, 8.301, 23.742], [8.282, 10.052, 21.785], [6.721, 6.659, 14.626], [5.562, 3.051, 21.982], [3.033, 6.551, 21.784], [5.891, 8.303, 23.793], [7.268, 5.329, 16.294], [0.309, 10.049, 21.981], [6.725, 1.979, 15.586], [4.45, 1.3, 22.265], [7.036, 10.051, 23.372], [5.562, 6.552, 21.979], [5.385, 4.88, 17.378], [4.617, 0.699, 15.531], [0.274, 6.524, 13.621], [4.21, 8.694, 12.758], [9.841, 9.653, 17.945], [7.296, 1.083, 17.1], [3.479, 6.28, 17.715], [10.376, 5.36, 15.944], [3.734, 9.455, 14.742], [9.92, 4.794, 14.225], [0.754, 1.401, 14.641], [8.964, 3.49, 15.238], [1.969, 5.845, 13.61], [1.438, 2.297, 17.995], [5.326, 7.27, 16.161], [2.876, 10.164, 19.442], [8.529, 7.357, 14.479], [6.321, 5.246, 13.291], [9.088, 6.587, 18.046], [2.582, 5.555, 15.332]]}, "structure_after_r2SCAN": {"cell_angstrom": [10.5, 10.5, 29.0], "elements": "Si O Si O Si O Si Si O O O Si O Si O O O Si O O O O Si O Si O O O O Si O O O O O O Si Si Si Si Si O O O O O Si O O O O O O O O O Si O O O Si Si O O O Si O Si O O Si Si O O Hf Hf O O Hf O Hf O O O O Hf Hf O Hf O Hf O O Hf O O O O O Hf O Hf O O O O Hf O O O O Hf O O Hf O O Hf Hf O O Hf O Hf Hf O Hf O O O Hf O O O Hf O O O O O O Hf Hf O Bi Bi O Bi O Al O O O Al O O Al Al O Bi O O O O", "tags": "01010000111111011111110110011001001011101000011110000010000101001101001012122112212112211222111221112121111122121111221112221212122122122212122211111111111111111111", "positions_angstrom": [[3.743, 9.258, 7.301], [4.319, 2.898, 11.212], [0.996, 9.025, 6.459], [3.018, 2.396, 13.494], [5.669, 6.847, 7.467], [3.729, 0.395, 7.514], [1.188, 6.043, 6.14], [9.689, 3.949, 5.909], [7.456, 10.436, 11.708], [1.516, 9.869, 10.364], [7.011, 2.883, 11.898], [8.729, 0.861, 9.267], [1.651, 7.142, 10.013], [1.894, 5.494, 10.298], [6.398, 7.084, 8.892], [8.803, 4.779, 12.675], [1.645, 0.72, 16.927], [7.339, 4.495, 12.088], [0.429, 4.81, 9.96], [8.918, 9.808, 9.727], [0.939, 3.946, 13.499], [8.644, 1.537, 13.319], [3.985, 4.706, 6.261], [5.269, 1.131, 13.273], [1.372, 2.388, 13.34], [5.349, 4.508, 5.336], [6.988, 3.467, 7.169], [8.914, 1.753, 10.605], [1.05, 1.651, 11.897], [10.188, 5.199, 8.574], [9.614, 4.097, 7.536], [1.495, 7.672, 16.483], [8.946, 6.193, 8.859], [3.477, 3.138, 6.5], [2.418, 5.386, 11.782], [4.702, 2.614, 8.582], [4.108, 1.823, 12.413], [8.432, 9.196, 11.167], [3.612, 3.048, 9.74], [4.295, 1.884, 7.197], [7.92, 1.533, 11.878], [2.595, 9.152, 6.152], [4.532, 5.652, 7.512], [8.241, 4.316, 5.203], [0.747, 9.041, 8.07], [2.983, 4.527, 9.488], [9.959, 7.936, 13.567], [7.79, 7.753, 10.843], [9.62, 8.814, 12.213], [8.18, 1.117, 6.165], [0.695, 7.567, 5.793], [9.844, 1.242, 8.174], [0.072, 10.287, 5.971], [0.232, 5.026, 5.322], [2.405, 1.912, 9.668], [2.716, 5.594, 5.736], [6.854, 4.629, 6.018], [5.634, 1.477, 6.385], [7.288, 1.22, 8.576], [3.371, 0.549, 11.658], [9.772, 1.103, 6.523], [8.31, 2.102, 14.778], [5.046, 8.304, 6.964], [3.22, 8.6, 8.694], [7.203, 5.196, 10.611], [7.63, 6.524, 9.794], [6.85, 6.189, 6.528], [1.719, 8.613, 9.318], [0.929, 5.877, 7.751], [10.278, 2.436, 5.725], [1.984, 0.852, 10.83], [7.044, 1.832, 7.08], [6.197, 6.41, 18.337], [3.102, 3.072, 21.435], [7.663, 2.755, 19.346], [1.853, 6.564, 23.021], [5.956, 4.818, 23.445], [1.258, 5.937, 18.577], [0.291, 7.792, 18.05], [0.707, 4.814, 23.448], [1.854, 3.066, 23.021], [4.547, 1.269, 19.849], [8.352, 3.065, 21.435], [3.828, 9.121, 17.102], [9.365, 1.39, 19.841], [9.765, 8.314, 21.917], [7.104, 3.066, 23.022], [2.987, 7.414, 13.518], [3.743, 3.005, 19.328], [0.709, 8.314, 23.441], [4.516, 8.318, 21.917], [5.631, 10.068, 21.632], [4.018, 4.94, 19.848], [1.723, 5.116, 16.74], [7.25, 0.808, 18.59], [0.709, 1.316, 23.444], [8.35, 6.569, 21.434], [8.87, 0.9, 15.824], [0.207, 9.004, 14.526], [3.303, 7.676, 15.572], [3.15, 4.819, 23.393], [7.957, 6.717, 19.3], [0.379, 6.562, 21.632], [2.94, 3.461, 17.407], [4.424, 8.261, 19.583], [1.726, 8.328, 19.372], [5.612, 8.398, 17.643], [7.221, 8.656, 18.87], [0.381, 3.066, 21.631], [3.1, 10.065, 21.433], [5.998, 8.062, 13.264], [9.766, 4.814, 21.918], [5.782, 3.334, 18.646], [8.427, 4.676, 19.233], [8.697, 10.068, 19.261], [6.254, 10.147, 16.501], [8.401, 1.32, 23.393], [1.852, 10.064, 23.018], [0.202, 0.033, 15.742], [2.01, 1.919, 19.276], [0.372, 3.549, 17.314], [9.766, 1.317, 21.917], [5.958, 1.316, 23.446], [7.102, 6.567, 23.02], [9.049, 4.573, 16.912], [3.151, 8.316, 23.392], [3.04, 6.699, 19.319], [3.15, 1.318, 23.386], [9.524, 8.178, 19.823], [8.398, 4.817, 23.39], [4.516, 4.817, 21.918], [8.155, 2.795, 17.438], [8.401, 8.317, 23.393], [8.35, 10.068, 21.436], [6.793, 6.664, 14.357], [5.63, 3.067, 21.633], [3.101, 6.567, 21.434], [5.959, 8.319, 23.444], [7.359, 5.344, 16.019], [0.377, 10.065, 21.631], [6.778, 2.041, 15.377], [4.518, 1.316, 21.916], [7.104, 10.066, 23.022], [5.63, 6.568, 21.63], [5.47, 4.874, 17.017], [4.661, 0.701, 15.326], [0.322, 6.537, 13.35], [4.262, 8.731, 12.463], [9.923, 9.653, 17.63], [7.338, 1.104, 16.849], [3.564, 6.286, 17.393], [10.46, 5.409, 15.673], [3.823, 9.485, 14.464], [9.963, 4.826, 13.974], [0.745, 1.468, 14.494], [9.044, 3.512, 15.001], [2.027, 5.882, 13.374], [1.517, 2.3, 17.664], [5.417, 7.291, 15.857], [2.921, 10.19, 19.067], [8.597, 7.398, 14.258], [6.3, 5.17, 13.149], [9.163, 6.601, 17.735], [2.7, 5.589, 15.036]]}, "run_times": ["melt and quench of 2 cells with the learned potential PET-MAD, 64 runs (164 atoms): 3,528 to 5,524 s each on 4 vCPUs (AMD EPYC).", "r²SCAN relaxation, 128 runs (164 atoms): 132 to 892 s each on 16 vCPUs (AMD EPYC, Intel Xeon).", "HSE06 single point, 4 runs (164 atoms): 434 to 742 s each on 16 vCPUs (AMD EPYC, Intel Xeon)."]}